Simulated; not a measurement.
{"formula": "Ba4AgAuO6", "space_group": "Cmcm", "property": "point defect", "of": {"defect": "Sr on Ag's site"}, "method": {"name": "DD-RSH-CAM supercell at one k-point, with the atoms held where r²SCAN left them after a search in PBEsol, and corrected for its size", "program": "VASP 6.6.1, with our DFT code for the band gap and the permittivities, and pydefect 0.10.1 for the correction", "known_error": "Seventeen donors' levels were 0.19 eV from measured ones on average, but the six deeper than 0.1 eV were 0.4 off and the worst 1.7."}, "notes": ["Charges from +1 to −1 were calculated, in a supercell of 72 atoms whose images lie 10.9 Å apart. There, at one mean-value k-point, away from Γ, VASP relaxed twelve defect structures with PBEsol, and then, with r²SCAN, the best at each charge that the defect held. A relaxation stops, often at its first step in the second functional, once it is predicted to gain under 4 meV more in the first or 8 meV in the second, and that gain is counted. One that runs out of steps may have up to 50 meV left. The size correction (after Kumagai and Oba) uses a static permittivity of 12 to 20 by axis.", "VASP then ran DD-RSH-CAM on four of the defect's structures and on the perfect cell, with the atoms held. Those are the states that were stable in r²SCAN or might become so, and the hybrid hasn't tested any other charge. The valence-band top is the perfect cell's highest level, moved by r²SCAN's step from its k-point to the true top, and the gap of 3.9 eV is DD-RSH-CAM's by our DFT code. These values leave out spin–orbit coupling, which hardly changes the ground state's gap. DD-RSH-CAM's share of exact exchange falls from 100% at short range to 20% at long range, which is the inverse of the crystal's electronic permittivity, and is half way between at 0.4 Å. Where a band edge is made of d levels whose shell isn't full, DD-RSH-CAM's gap can be far too wide: by 1 to 3 eV in the monoxides from MnO to NiO (Liu et al., 2020, J. Phys.: Condens. Matter 32, 015502). In our tests it is 0.7 eV too wide in TiO₂, whose shell is empty, and in LiCoO₂, whose cobalt has no moment, it is 6.5 eV where HSE06 gives 4.2.", "This Sr has its usual valence at a charge of +1, so at −1 the last electrons may be trapped on the host's atoms beside it. Only the nearest neighbours are listed, so longer bonds may be left out.", "The remaining notes are on the crystal's structure and ground state.", "r²SCAN puts Cu's and Ag's filled d levels too high, so such a compound's gap is typically 0.8 to 1.5 eV too narrow, and can close."], "caution": "Some of these results are doubtful; see the notes after them.", "values": {"host_band_gap_eV": 3.94, "stable_charges": [1, -1], "further_charges_may_be_stable": true, "transition_levels": [{"charges": "+1/-1", "above_valence_band_eV": 2.46, "below_conduction_band_eV": 1.48}]}, "structure": {"cell": {"a": 13.258, "b": 5.807, "c": 11.431}, "sites": [["Ag", "4c", 0, 0.4052, 0.25], ["Ba", "8e", 0.3536, 0, 0], ["Ba", "8g", 0.1457, 0.9338, 0.25], ["Au", "4a", 0, 0, 0], ["O", "8e", 0.1538, 0, 0], ["O", "8f", 0, 0.27, 0.6089], ["O", "8g", 0.1598, 0.4022, 0.25]], "relaxed_in": "r²SCAN", "starting_structure": "a measured one from the Crystallography Open Database"}, "ground_state": {"method": "r²SCAN", "program": "our DFT code", "energy_above_hull_meV_per_atom": 0, "magnetic_order": "none"}, "notes_on_the_results": {"notes": ["As the Fermi level rises through the gap, the defect's charge goes from +1 to −1. (+1/−1) lies 2.46 eV above the valence-band top and 1.48 eV below the conduction-band bottom. It takes more than one electron at once, but there the charge 0 lies 0.01 eV higher, so near that a negative U isn't shown.", "Counting from the valence-band top, the study from r²SCAN's energies, in HSE06's gap of 3.1 eV, has (+1/0) at 1.96 eV; (0/−1) unsettled at 2.39 eV. That puts (+1/0) 1.10 eV below HSE06's conduction-band bottom. That study's energy at a charge of 0 isn't plain r²SCAN's, whose self-interaction tends to spread a carrier. The trapped electron's energy is taken from its orbital, as calculated in the same structure without that carrier. Not all of that study's levels are settled.", "At a charge of +1, it has 4 O at 2.29 to 2.33 Å, where Ag had 4 O at 2.12 to 2.48 Å. At a charge of −1, it has 4 O at 2.26 to 2.34 Å, where Ag had 4 O at 2.12 to 2.48 Å.", "At a charge of −1, DD-RSH-CAM leaves a force of 0.8 eV/Å, net of any in the perfect cell, on an atom, so that state might gain up to some tenths of an eV by relaxing. With self-interaction taken out, the study in r²SCAN traps an electron 1.10 eV from the conduction-band bottom, at a charge of 0. Methods can differ by half an eV or more on such a carrier, even on one structure."]}, "run_times": {"this_property": ["Our DFT code, r²SCAN DFPT permittivity and Born charges with their ground state (24 atoms, 40 k-points, further k-points of its own for the field's response): 96 s on 16 vCPUs (Intel Xeon).", "Our DFT code, RPA@r²SCAN dielectric matrix at one q-point with its ground state (24 atoms, 3 k-points, 1,836 empty bands, 150 eV screening cutoff): 40 s on 16 vCPUs (AMD EPYC).", "Our DFT code, DD-RSH-CAM single point (24 atoms, 24 k-points): 2.8 min on 16 vCPUs (Intel Xeon).", "Our DFT code, DD-RSH-CAM's screened stand-in single point with band energies (24 atoms, 24 k-points, bands at 5 k-points): 4.8 min on 16 vCPUs (AMD EPYC).", "Our DFT code, r²SCAN single point (24 atoms, 24 k-points): 23 s on 4 vCPUs (AMD EPYC).", "Our DFT code, HSE06 single point with band energies (24 atoms, 24 k-points, bands at 5 k-points): 4.9 min on 16 vCPUs (AMD EPYC).", "Our DFT code, r²SCAN single point with band energies (24 atoms, 75 k-points, bands at 4 k-points): 11 s on 16 vCPUs (AMD EPYC).", "Our DFT code, r²SCAN DFPT Γ-point phonons, permittivity and Born charges with their ground state (24 atoms, 40 k-points, further k-points of its own for the field's response): 8.4 min on 16 vCPUs (Intel Xeon).", "pydefect, finite-size charge corrections, 23 runs: 2 to 5 s each on 4 vCPUs (AMD EPYC), summing to 69 s.", "Its runs, timed or not, include those on the perfect crystal, and the semilocal search for the defect's structures."]}}